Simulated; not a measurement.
{"formula": "SrYPdSe3", "space_group": "Cmcm", "property": "plasma frequency and Fermi velocity", "method": {"name": "r²SCAN", "program": "The DFT code and BoltzTraP2 26.3.1", "known_error": "In our tests on 28 metals, its plasma frequencies missed the measured ones by 13% in the median and were mostly too high, most of all in the magnets Fe and FeSn, at 1.7 and 2.6 times the measured."}, "notes": ["BoltzTraP2 interpolated the bands from 339 irreducible k-points. The sums over the Fermi surface are at 300 K, without spin–orbit coupling. The plasma frequency is Drude's, unscreened. All electrons are taken to have one mean free path λ, which isn't calculated. Correlations that make electrons heavier are left out."], "values": {"plasma_frequency_eV": 1.91, "rms_fermi_velocity_1e5_m_per_s": 2.34, "resistivity_times_mean_free_path_1e-16_ohm_m2": 34.0, "lowest_plasma_frequency_eV": 1.24, "highest_plasma_frequency_eV": 2.49, "resistivity_times_mean_free_path_along_best_axis_1e-16_ohm_m2": 20.1, "resistivity_times_mean_free_path_along_worst_axis_1e-16_ohm_m2": 72.9}, "structure": {"cell": {"a": 4.047, "b": 13.97, "c": 10.51}, "sites": [["Sr", "4c", 0, 0.2431, 0.25], ["Y", "4a", 0, 0, 0], ["Pd", "4c", 0, 0.5209, 0.25], ["Se", "4c", 0, 0.914, 0.25], ["Se", "8f", 0, 0.3594, 0.5623]], "relaxed_in": "r²SCAN", "starting_structure": "a calculated one from the Open Quantum Materials Database"}, "ground_state": {"method": "r²SCAN", "program": "dft", "energy_above_hull_meV_per_atom": 92, "magnetic_order": "none"}, "notes_on_the_results": {"notes": ["The plasma frequency is 2.49 eV along a, 1.78 along c and 1.24 along b, with a root mean square of 1.91. On their own k-mesh, these sums have 0.63 states per eV and atom at the Fermi level.", "The resistivity times λ is 20.1 × 10⁻¹⁶ Ω m² along a, 40.4 along c and 72.9 along b, with a harmonic mean of 34.0."]}, "run_times": {"this_property": ["r²SCAN single point with band energies, 5 runs (12 atoms, 160 k-points): from 22 s (bands at 66 k-points) to 56 s (bands at 320 k-points) on 16 vCPUs (Intel Xeon), summing to 3.5 min.", "BoltzTraP2, band interpolation and Boltzmann transport, 3 runs (12 atoms, 6 bands): from 2 s (66 irreducible k-points) to 3 s (339 irreducible k-points) on 4 vCPUs (AMD EPYC), summing to 7 s.", "Together these used 56 vCPU-minutes."]}}